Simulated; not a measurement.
{"formula": "Sr3EuRhO6", "space_group": "R-3c", "property": "surface energy and band edges", "of": {"face": "(1 1 -2 0)", "termination": "2 Sr, with 2 O at 0.15 Å beneath it as cut"}, "method": {"name": "r²SCAN on a slab, with HSE06 for the band edges that are marked so", "program": "dft", "known_error": "Magnets with a gap are untested, and on ten faces of other crystals ionisation energies were on average 0.8 eV too low in r²SCAN and 0.4 eV off in HSE06, and up to 1.7 and 1.1 too low."}, "notes": ["The slab was started in the crystal's magnetic order, and no other was tried at the face.", "Its f electrons can settle in other orbitals than the crystal's, which isn't checked directly. In our tests that moved a metal's surface energy by about 0.1 J/m², and made an oxide's far too high.", "The moments are sizes, for each element's outermost atoms, however deep those lie. Each is within a sphere whose radius is about 0.4 of its atom's shortest bond, so a change in that bond at the face changes the value by that alone.", "The cut breaks 24.7 Sr–O (2.55 to 2.75 Å) bonds per nm², for the two new faces together.", "The slab's atoms weren't shaken in DFT, so any distortion that orders the orbitals at the face may have been missed. In our tests with a U on six faces whose ions have a choice of orbitals, shaking lowered two surface energies, by 12 and 23%.", "The slab is bare and stoichiometric. A learned potential (PET-OMat) chose its cut and starting positions, from which r²SCAN relaxed it, with its middle held. A reconstruction may have been missed.", "The remaining notes are on the crystal's structure and ground state.", "r²SCAN puts Eu's filled 4f levels too high, which narrows the gap of a compound of divalent Eu or closes it, and its volume can be 5% too small. It also binds trivalent Eu too weakly, by about 0.6 eV for each Eu atom beyond its usual error, in our test against measurement.", "Beside the open 4f shell of trivalent Ce, Eu or Yb, the gap in r²SCAN usually opens at the 4f levels, and was 4 to 8 times too narrow in our tests on five oxides.", "r²SCAN can choose the wrong magnetic order, or give one to a crystal that really has none."], "caution": "The crystal's structure or ground state is in some doubt; see the notes after the results.", "values": {"surface_energy_J_per_m2": 0.96, "ionisation_energy_eV": 2.93, "electron_affinity_eV": 2.54, "ionisation_energy_hse06_eV": 3.77, "electron_affinity_hse06_eV": 1.4, "gap_at_face_eV": 0.39, "tensile_surface_stress_averaged_over_directions_N_per_m": 0.7, "outer_atoms_move_out_from_slab_middle_A": {"Sr": -0.22}, "moment_within_spheres_of_topmost_atoms_μB": {"Eu": 6.03}, "their_moment_within_spheres_in_the_crystal_μB": {"Eu": 6.05}}, "structure": {"cell": {"a": 9.801, "c": 11.447}, "sites": [["Sr", "18e", 0.3695, 0, 0.25], ["Eu", "6a", 0, 0, 0.25], ["Rh", "6b", 0, 0, 0], ["O", "36f", 0.0247, 0.1819, 0.392]], "relaxed_in": "r²SCAN", "starting_structure": "a calculated one from the Materials Project", "slab": {"atoms": 110, "thickness_A": 24.5, "surface_cell": {"a": 6.82, "b": 9.5, "gamma": 92.6}}}, "ground_state": {"method": "r²SCAN", "program": "dft", "energy_above_hull_meV_per_atom": 0, "magnetic_order": "antiferromagnetic"}, "notes_on_the_results": {"notes": ["The remaining notes are on the crystal's structure and ground state.", "Its Eu has a moment of about 6 μB, which marks it as trivalent, or nearly so. The real trivalent ion has no moment in its ground state, since its orbital moment, which is left out here, cancels its spin. r²SCAN also puts its one empty majority-spin 4f level at or just above the Fermi level, which closes any real gap or makes it far too narrow."]}, "run_times": {"this_property": ["The learned potential PET-OMat, first guess at the structure, which DFT may not use (22 atoms): 15 s on 4 vCPUs (AMD EPYC).", "The learned potential PET-OMat, screening and relaxations of candidate slabs, 4 runs: from 48 s (at most 96 atoms, 1 face) to 5.1 min (at most 96 atoms, 10 faces) on 16 vCPUs, summing to 12 min.", "r²SCAN relaxation in a fixed cell, 11 runs (spin-polarised, cell with vacuum): from 1.9 min (44 atoms, 16 k-points, 5 steps) to 19 min (110 atoms, 16 k-points, 7 steps) on 16 vCPUs (AMD EPYC), summing to 77 min.", "r²SCAN single point, 22 runs (spin-polarised): from 19 s (22 atoms, 5×5×5 k-mesh) to 19 min (110 atoms, 36 k-points, cell with vacuum) on 16 vCPUs, summing to 2.5 h.", "r²SCAN single point (22 atoms, 81 k-points, spin-polarised): 68 s on 4 vCPUs (AMD EPYC).", "r²SCAN single point with band energies, 2 runs (110 atoms, spin-polarised, cell with vacuum): 6.2 min (15 k-points, bands at 17 k-points) and 16 min (36 k-points, bands at 14 k-points) on 16 vCPUs (AMD EPYC).", "r²SCAN single point with band energies, 2 runs (22 atoms, bands at 1 k-point, spin-polarised): 17 s (3×3×3 k-mesh) and 27 s (54 k-points) on 4 vCPUs (AMD EPYC).", "HSE06 single point with band energies (22 atoms, 3×3×3 k-mesh, bands at 4 k-points, spin-polarised): 95 s on 16 vCPUs (AMD EPYC).", "HSE06 single point (66 atoms, 6 k-points, spin-polarised, cell with vacuum): 8.9 min on 16 vCPUs (AMD EPYC).", "HSE06 single point, 2 runs (66 atoms, 9 k-points, spin-polarised, cell with vacuum): 11 to 14 min each on 32 vCPUs (AMD EPYC).", "HSE06 single point, unfinished (44 atoms, 9 k-points, spin-polarised, cell with vacuum): 5.0 h on 16 vCPUs (AMD EPYC).", "Together these used 165 vCPU-hours.", "These runs were for 4 cuts of its faces together."]}}